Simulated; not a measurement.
{"formula": "Ag3VO4", "space_group": "C2/c", "property": "relaxed structure and ground state", "method": {"name": "optB88-vdW", "program": "VASP 6.6.1", "in_general": "The crystal is relaxed with density functional theory in VASP, a plane-wave PAW code, using optB88-vdW, a nonlocal van der Waals functional, with spin. DFT starts from a learned potential's guess (PET-MAD or PET-OMat) where that lies near the starting structure, and from the starting structure too where the guess goes far. A few collinear magnetic orders are tried wherever a moment survives, and the relaxation keeps the starting symmetry unless such an order lowers it. All this is at 0 K, for perfectly ordered crystals, without zero-point energy, spin–orbit coupling or a Hubbard U. VASP gives the energies, forces and stresses, and our own optimiser moves the atoms and the cell, with the stress corrected for the finite cutoff."}, "structure": {"cell": {"a": 10.151, "b": 5.044, "c": 10.193, "beta": 115.6}, "sites": [["Ag", "4a", 0, 0, 0], ["Ag", "8f", 0.2395, 0.4524, 0.096], ["V", "4e", 0, 0.5466, 0.25], ["O", "8f", 0.0966, 0.3437, 0.3966], ["O", "8f", 0.1186, 0.2548, 0.7074]], "relaxed_in": "optB88-vdW", "starting_structure": "a measured one from the Crystallography Open Database", "before_relaxation": {"space_group": "C2/c", "cell": {"a": 10.177, "b": 4.979, "c": 10.215, "beta": 115.69}, "sites": [["Ag", "4a", 0, 0, 0], ["Ag", "8f", 0.2398, 0.4592, 0.0977], ["V", "4e", 0, 0.5362, 0.25], ["O", "8f", 0.0936, 0.3343, 0.3973], ["O", "8f", 0.1185, 0.2639, 0.7107]]}}, "values": {"volume_Å3_per_atom": 14.71, "density_g_per_cm3": 6.19, "formation_energy_eV_per_atom": -1.277, "band_gap_eV": 0.87, "least_direct_gap_eV": 1.17, "magnetic_order": "none"}, "measured": ["Measured at 100 K: a = 10.177 Å, b = 4.979 Å, c = 10.215 Å and β = 115.69° (Cloet et al., Chemistry of Materials, 2012; COD 4001677). The relaxed volume is 0.9% larger. In the measured cell, the relaxed fractional coordinates put every atom within 0.06 Å of its measured place."], "notes_on_the_results": {"notes": ["Relaxed Ag₃VO₄: space group C2/c, 16 atoms in the primitive cell, 14.71 Å³ per atom, 6.19 g/cm³", "Neighbours: Ag1 has 4 O (2 at 2.32 and 2 at 2.44 Å) and 4 Ag (2 at 3.17 and 2 at 3.20 Å) [AgO₄ square, angles 82 to 98°]. Ag2 has 4 O (2 at 2.16 to 2.18 and 2 at 2.49 to 2.56 Å, the nearest two 179° apart), 3 Ag (1 at 2.90, 1 at 3.17 and 1 at 3.20 Å) and 1 V at 3.17 Å. V has 4 O (2 at 1.73 and 2 at 1.76 Å) [VO₄ tetrahedron]. O1 has 1 V at 1.73 Å and 3 Ag (1 at 2.18, 1 at 2.44 and 1 at 2.56 Å). O2 has 1 V at 1.76 Å and 3 Ag (1 at 2.16, 1 at 2.32 and 1 at 2.49 Å).", "Formation energy: −1.277 eV per atom, from fcc Ag (space group Fm-3m), bcc V (space group Im-3m) and O₂ molecules.", "Magnetism: no moments. No lower state came from starting with parallel or opposed spins.", "Band gap (optB88-vdW): 0.87 eV, indirect, from a point near k = (0, 0.56, 0) to a point near k = (0, 0.15, 0). The least direct gap is 1.17 eV, at a point near k = (0, 0.33, 0). Here k is in the reciprocal axes of the conventional cell."]}, "run_times": {"this_calculation": ["VASP, optB88-vdW single point, 6 runs (16 atoms): from 60 s (25 k-points, spin-polarised, light settings) to 2.3 min (50 k-points, spin-polarised, light settings) on 32 vCPUs, summing to 10 min.", "The learned potential PET-OMat, finite-difference Hessian to precondition DFT's relaxation, 2 runs (16 atoms): 9 to 11 s each on 4 vCPUs (AMD EPYC).", "VASP, optB88-vdW relaxation, 2 runs (16 atoms): 4.1 min (50 k-points, 3 steps) and 5.5 min (25 k-points, 5 steps) on 32 vCPUs (AMD EPYC).", "VASP, optB88-vdW single point with band energies (16 atoms, 98 k-points, bands at 200 k-points): 9.8 min on 32 vCPUs (Intel Xeon).", "Together these used 16 vCPU-hours."]}}